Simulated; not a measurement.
{"property": "capture of carriers at a defect's level", "host": "monoclinic HfO₂", "formula": "HfO2", "space_group": "P2_1/c", "defect": "an interstitial Ta", "symbol": "Ta_i", "level": "(+3/+2)", "series": ["Capture at the levels of Ta_i in monoclinic HfO₂", "Capture at the (+3/+2) level of Ta_i in monoclinic HfO₂, alone and with a neighbouring defect", "Capture at the (+3/+2) level of interstitials in monoclinic HfO₂", "Capture at the (+3/+2) level of interstitial Ta, in several hosts"], "method": "Every value is calculated by DFT, and not measured, in our plane-wave PAW DFT code. Each is under its method's name: the screened hybrid HSE06; DD-r²SCAN, which is r²SCAN with a share of 1/ε∞ = 0.22 of unscreened exact exchange; the middle-range hybrid HISS; or plain r²SCAN, whose gap is too narrow. The cell has 144 sites, on r²SCAN's lattice, with one mean-value k-point and smooth cutoffs centred on 510 eV (HSE06 and HISS) and 540 eV (DD-r²SCAN and r²SCAN). Each charge's start came from a search of many sites, shapes and spins in r²SCAN and HSE06. HSE06 relaxed those starts. To find two states that a downhill path joins, one charge's structure is then given the other charge and relaxed. Each method relaxed both states at those spins, and followed each along the line through the minima, with closed shells kept unpolarised. Lower electronic states were searched for at both minima's structures, and not at the other points. The points take a looser SCF tolerance than the default, which moved a test's energy by under 0.2 meV. Where the carrier leaves its orbital on the defect, the difference of the two curves is extended as a straight line. Levels have Kumagai and Oba's correction (Phys. Rev. B 89, 195205), and count from that method's own band edges. The ions beyond the cell are added, as a second vibration that a point charge displaces, to the relaxation energies, Huang–Rhys factors, light, barriers and cross-sections. Cross-sections follow Alkauskas, Yan and Van de Walle (Phys. Rev. B 90, 075202), on each method's anharmonic curves. All take HSE06's electron–phonon coupling with the bands within 26 meV of the edge, uncorrected for the cell's charge, and a point charge's Sommerfeld factor at HSE06's harmonic mean mass. That analysis is by our own code. There is no spin–orbit coupling, dispersion term, vibrational entropy or narrowing of the gap by vibrations.", "lab_check": {"result": "This kind missed most of the marks that were set before it was compared with measurements. Only its levels passed. The figures are HSE06's, mostly for Si, Ge and GaN, and no gate oxide or silicon nitride was checked.", "levels": "Passed in HSE06 and DD-r²SCAN, and missed in the other two. 55 of 57 were found, and missed by 0.13 eV on average (10% of the gap), and by up to 0.67. DD-r²SCAN's missed by 0.13, HISS's by 0.18 and r²SCAN's by 0.28. Differences within a host missed by 0.14 eV, which is 90% of their mean size, though those over 0.2 eV had the right sign in 93% of pairs. The only three in oxides (Ga₂O₃ and ZnO) were all about 0.4 eV too shallow (34 to 71% of their depth). HSE06's gaps of GaN and AlN are 8% too narrow, and the other hybrids' 5 to 16% too wide. Oxides' gaps may be further off.", "relaxation_energies": "Missed. 20 were too large by 0.17 eV on average (53% of the measured mean), as an offset and not a factor, and the other hybrids' were larger still. In GaN about 0.07 eV of that comes from how the measured ones are defined. Changes within a host were good to 28%, and those over 0.1 eV had the right sign in 96% of pairs. Ten phonon energies were 37% too low, largely as they leave out the ions beyond the cell.", "light": "Missed. All 16 energies were too low, by 0.45 eV on average (17%; DD-r²SCAN's missed by 12% and HISS's by 11%) and by up to 1.3 in ZnO, though changes over 0.2 eV within a host all had the right sign. Ten widths in GaN were within 11% on average, but their order was unreliable.", "cross_sections": "Missed badly. 30 of 44 got a value. The 16 that release under three times their relaxation energy were off by a median factor of 10, and by up to 10⁵. The other 14 were off by a median factor of about 6,000, and by up to 10¹⁰ or more, nearly all too low, as were all 7 at attractive centres.", "barriers": "Missed. The cross-sections' own had a value for only 11, which missed by 0.02 eV on average, or as much as their size. Of the 16 classical barriers on the curves, 8 were under 0.1 eV, and the rest were 0.12 to 2.3 eV. So a high barrier or a small cross-section here doesn't show that the real capture is slow."}, "known_error": "A random sample, of 69 levels of 25 defects, was repeated in HSE06 in a cell about twice as large, at one k-point. In gaps over 2 eV the levels moved by 0.3% of the gap on average, the relaxation energies by 1.5% of their mean and the barriers by 5% of theirs. In narrower gaps those were 1.3%, 7% and 27%, the last mostly in a few cases. Cross-sections typically moved under twofold, but at worst by over 10⁵ (in Ge). By the later, fuller set of those repeats, about one in nine distances between the minima, and one in seven Huang–Rhys factors, moved by 10% or more. Searching 26 crossings in all coordinates changed their barriers by about 20% of their mean, and lowered 5 by over 0.1 eV. In a small cell, VASP's HSE06 repeated 172 sums of the two relaxation energies to 0.3% of their mean in the wider gaps, and to 0.5% in the narrower. In one more it ended in another electronic state, and was 55% higher. A barrier that rests on an extended curve is rough. Searching 47 defects again, with three times the random moves, found a state that was over 0.1 eV lower at 5 of their 154 stable charges (3%), all in oxides.", "definitions": "Q is the mass-weighted distance along the straight line from the higher charge's minimum (x = 0) to the lower's (x = 1). A charge's relaxation energy is its energy at the other's structure above its own minimum. Its phonon energy is from the cell's curvature along Q about that minimum, and its Huang–Rhys factor counts the phonons in its relaxation. A barrier on the curves is the least classical energy at which the two states meet, with the carrier at its band's edge. Tunnelling or a crossing off the line can make a real activation energy far lower, and a repulsive centre's field adds to it. Marcus's is (released − λ)²/4λ, for the mean relaxation energy λ, where the two are within twofold. A capture is inverted if it releases more than the final charge's relaxation energy. Light's energies are vertical ones, between the level and that band's edge. They're given where they lie in the gap and both charges keep the carrier on the defect, and don't show that it glows. A width is at half height, for a Gaussian. It takes one vibration along the line for all those in the cell, and so is narrower than they would give wherever soft and stiff ones both take part. A cross-section is for direct capture by many phonons alone, into one final structure, and is the coefficient over √(3kT/m), with the density-of-states mass. It leaves out capture through excited or hydrogen-like states, other vibrations, Auger capture and light, so a real one can be far larger. The carrier is taken to be in its band, though many oxides trap holes by themselves. A host's atom between the sites, with an empty site beside it, has sometimes just swung aside by about 1 Å, with its bonds whole. A small v is a vacancy.", "notes_with_values_in_HSE06_unless_they_name_another_method": ["In this host HSE06 traps a hole with no defect, about 0.11 eV from its band's edge. So a defect binds one only by as much as its level is deeper than that.", "Some of these results are doubtful; see the notes after them."], "band_gap_eV": {"HSE06": 5.72, "DD-r²SCAN": 6.58, "HISS": 6.58, "r²SCAN": 4.59}, "level_above_valence_band_eV": {"HSE06": 3.38, "DD-r²SCAN": 3.8, "HISS": 4.01, "r²SCAN": 2.58}, "distance_between_the_minima_u½Å": {"HSE06": 2.67, "DD-r²SCAN": 2.82, "HISS": 2.78, "r²SCAN": 2.68}, "longest_move_of_an_atom_Å": {"HSE06": 0.16, "DD-r²SCAN": 0.17, "HISS": 0.17, "r²SCAN": 0.16}, "part_of_each_relaxation_energy_from_ions_beyond_the_cell_eV": 0.28, "states": [{"charge": 3, "net_spin_μB": 0, "structure_in_HSE06": "One Ta lies between the sites, with 7 O at 2.02 to 2.34 Å and 1 Hf at 2.51 Å.", "relaxation_energy_eV": {"HSE06": 0.92, "DD-r²SCAN": 0.97, "HISS": 1.0, "r²SCAN": 0.87}, "phonon_energy_meV": {"HSE06": 28, "DD-r²SCAN": 28, "HISS": 29, "r²SCAN": 27}, "Huang_Rhys_factor": {"HSE06": 26.0, "DD-r²SCAN": 28.0, "HISS": 28.0, "r²SCAN": 25.0}}, {"charge": 2, "net_spin_μB": 1, "structure_in_HSE06": "One Ta lies between the sites, with 7 O at 2.07 to 2.38 Å and 2 Hf at 2.54 to 2.76 Å.", "relaxation_energy_eV": {"HSE06": 0.95, "DD-r²SCAN": 1.02, "HISS": 1.03, "r²SCAN": 0.9}, "phonon_energy_meV": {"HSE06": 29, "DD-r²SCAN": 29, "HISS": 29, "r²SCAN": 28}, "Huang_Rhys_factor": {"HSE06": 26.0, "DD-r²SCAN": 29.0, "HISS": 29.0, "r²SCAN": 26.0}}], "electron_capture": {"reaction": "Ta_i(+3) + e⁻ → Ta_i(+2)", "centre": "attractive", "energy_released_eV": {"HSE06": 2.34, "DD-r²SCAN": 2.78, "HISS": 2.57, "r²SCAN": 2.01}, "barrier_rests_on_an_extended_curve_in": "r²SCAN", "Marcus's_barrier_eV": {"HSE06": 0.53, "DD-r²SCAN": 0.8, "HISS": 0.6, "r²SCAN": 0.35}, "emitted_light_eV": {"HSE06": 1.39, "DD-r²SCAN": 1.76, "HISS": 1.54, "r²SCAN": 1.1}, "its_width_at_0_K_eV": {"HSE06": 0.48, "DD-r²SCAN": 0.48, "HISS": 0.49, "r²SCAN": 0.46}, "absorbed_light_that_frees_the_carrier_eV": {"HSE06": 3.26, "DD-r²SCAN": 3.75, "HISS": 3.56, "r²SCAN": 2.88}, "doubts_on_the_cross_section": "An attractive centre often captures much faster through its hydrogen-like states.", "direct_multiphonon_cross_section_at_300_K_cm²": {"HSE06": 5e-18, "DD-r²SCAN": 1.1e-20, "HISS": 7.3e-19, "r²SCAN": 2.5e-16}, "its_range_among_the_hybrids_in_decades": 2.7, "in_HSE06": {"coupling_eV_per_u½Å": 0.045, "coupling_taken_at": "Ta_i(+2)", "Sommerfeld_factor_at_300_K": 31.0, "coefficient_at_300_K_cm³_per_s": 4.6e-11, "cross_section_cm²": {"150 K": 1.4e-18, "450 K": 2.3e-17}, "its_activation_energy_near_300_K_eV": 0.08}}, "hole_capture": {"reaction": "Ta_i(+2) + h⁺ → Ta_i(+3)", "centre": "repulsive", "energy_released_eV": {"HSE06": 3.38, "DD-r²SCAN": 3.8, "HISS": 4.01, "r²SCAN": 2.58}, "barrier_on_the_curves_eV": {"DD-r²SCAN": "over 2.5", "HISS": "over 2.5"}, "Marcus's_barrier_eV": {"HSE06": 1.61, "DD-r²SCAN": 1.97, "HISS": 2.21, "r²SCAN": 0.8}, "emitted_light_eV": {"HSE06": 2.46, "DD-r²SCAN": 2.83, "HISS": 3.01, "r²SCAN": 1.7}, "its_width_at_0_K_eV": {"HSE06": 0.47, "DD-r²SCAN": 0.47, "HISS": 0.48, "r²SCAN": 0.46}, "absorbed_light_that_frees_the_carrier_eV": {"HSE06": 4.33, "DD-r²SCAN": 4.82, "HISS": 5.04, "r²SCAN": 3.48}, "doubts_on_the_cross_section": "In HSE06 the capture releases over three times its relaxation energy, where one vibration gives far too little, and other routes usually take over. The coupling along the line is very weak, as it is where symmetry forbids it, so other vibrations, or a band just past the edge, may carry the capture. A point charge overstates the repulsion of so heavy or weakly screened a carrier.", "direct_multiphonon_cross_section_at_300_K_cm²": {"HSE06": "under 1e-24", "DD-r²SCAN": "under 1e-24", "HISS": "under 1e-24", "r²SCAN": "under 1e-24"}, "in_HSE06": {"coupling_eV_per_u½Å": 0.0007, "coupling_taken_at": "Ta_i(+3)", "Sommerfeld_factor_at_300_K": 6.9e-06}}, "agreement_between_methods": {"the_level_lies": {"in the gap's upper half": "HSE06, DD-r²SCAN, HISS and r²SCAN"}, "the_lower_barrier_on_the_curves_is": {"the electron's": "HSE06, DD-r²SCAN, HISS and r²SCAN"}, "the_electron's_capture_is": {"inverted": "HSE06, DD-r²SCAN, HISS and r²SCAN"}, "the_hole's_capture_is": {"inverted": "HSE06, DD-r²SCAN, HISS and r²SCAN"}, "range_of_λ_among_the_hybrids_as_percent_of_its_mean": 8}, "atoms_in_HSE06": {"orbital_that_takes_the_carrier": "By Löwdin's projections at x = 0.5 and one k-point, which can make like atoms differ, it has 50% on Ta1 (mostly d) and 18% on Hf2 (mostly d), and 1% on the half of the atoms that is furthest from the defect.", "bonds_and_near_distances_that_change_most_Å_from_+3_to_+2": ["Hf2–Ta1 2.948 → 2.759", "O1–Hf3 2.225 → 2.131", "O1–Ta1 2.021 → 2.101", "O2–Ta1 2.036 → 2.113", "O8–Hf2 2.035 → 2.111", "O5–Ta1 2.120 → 2.195"], "columns": "atom | place at x = 0, in Å from the defect's middle | move to x = 1, in Å | moments at x = 0 and 1, in μB | Bader charges likewise", "nearest_atoms": ["Ta1 | 0.00 0.00 0.00 | 0.05 0.00 -0.07 | 0.00 0.50 | 2.25 1.88", "O1 | 1.23 1.52 -0.50 | 0.00 0.14 -0.08 | 0.00 0.03 | -1.35 -1.37", "O2 | -1.57 1.19 0.54 | -0.01 0.03 0.00 | 0.00 0.02 | -1.38 -1.40", "O3 | 0.77 -1.16 -1.50 | 0.00 -0.08 -0.07 | 0.00 0.01 | -1.36 -1.36", "O5 | 0.70 0.61 1.91 | -0.02 0.04 0.03 | 0.00 0.02 | -1.36 -1.37", "O6 | -0.94 0.91 -1.81 | 0.01 0.01 -0.04 | 0.00 0.01 | -1.40 -1.41", "O7 | -1.94 -1.28 0.22 | 0.01 -0.02 -0.01 | 0.00 0.01 | -1.40 -1.40", "Hf1 | -1.19 -0.41 2.18 | 0.03 0.01 -0.05 | 0.00 0.03 | 2.45 2.48", "Hf2 | 2.62 0.04 -1.36 | -0.10 -0.02 0.05 | 0.00 0.20 | 2.72 2.58", "Hf3 | -0.57 2.80 -0.78 | 0.01 0.00 0.01 | 0.00 0.02 | 2.72 2.71", "O8 | 4.03 1.20 -2.25 | -0.03 0.00 0.02 | 0.00 0.01 | -1.39 -1.40"]}, "curves_in_HSE06": {"columns": "x | Q in u½Å | the cell's energy in eV above its own minimum, of Ta_i(+3) | of Ta_i(+2). Brackets mark a point that the curve leaves out, as one charge's electrons are changing their state there or before it, and a dash one that wasn't obtained.", "points": ["-1.88 | -5.04 | 2.606 | –", "-1.40 | -3.74 | 1.407 | (3.280)", "-0.93 | -2.49 | 0.609 | 2.283", "-0.46 | -1.24 | 0.147 | 1.373", "0.00 | 0.00 | 0.000 | 0.663", "0.25 | 0.67 | 0.042 | 0.379", "0.50 | 1.34 | 0.163 | 0.171", "0.75 | 2.01 | 0.361 | 0.043", "1.00 | 2.67 | 0.633 | 0.000", "1.45 | 3.88 | 1.319 | 0.148", "1.90 | 5.09 | 2.295 | 0.612", "2.35 | 6.29 | 3.594 | 1.411", "2.81 | 7.52 | 5.311 | 2.609"]}, "host_crystal": {"primitive_cell_Å": ["5.1136 0.0000 -0.0068", "0.0000 5.1816 0.0000", "-0.8647 0.0000 5.2237"], "supercell_matrix": [[-1, 2, -1], [1, 2, 1], [2, -1, -1]], "nearest_image_Å": 12.4, "means_over_directions_in_r²SCAN": {"optical_permittivity": 4.55, "static_permittivity": 17.6, "mean_longitudinal_optical_phonon_meV": 83}, "masses_of_one_band_and_valley_in_HSE06": {"electron": {"density_of_states": 1.6, "harmonic_mean": 1.3}, "hole": {"density_of_states": 3.1, "harmonic_mean": 2.7}}}, "notes_on_the_results": {"notes_with_values_in_HSE06_unless_they_name_another_method": ["In the search for starts Ta_i(+3) had another spin within 0.1 eV, so its spin is undecided.", "At the other charge's structure Ta_i(+3) has a lower electronic state than the one whose values are given: by 0.13 eV in HSE06 (net spin 2 μB), 0.28 eV in DD-r²SCAN (net spin 2 μB), 0.22 eV in HISS (net spin 2 μB) and 0.16 eV in r²SCAN (net spin 2 μB)."]}, "run_times": ["HSE06 relaxation and search for lower electronic states in our DFT code, 3 runs (145 atoms): 32 to 50 s each on one H100.", "HSE06 in our DFT code: both charges' relaxations, the points of both curves, and the searches for lower electronic states (145 atoms): 344 s on one H100.", "HSE06 relaxation of the perfect supercell, and band edges in the primitive cell, in our DFT code (144 atoms): 19 s on one H200.", "HSE06 electron–phonon couplings with the band edges in our DFT code (145 atoms): 180 s on one H100.", "DD-r²SCAN in our DFT code: both charges' relaxations, the points of both curves, and the searches for lower electronic states (145 atoms): 417 s on one H100.", "DD-r²SCAN relaxation of the perfect supercell, and band edges in the primitive cell, in our DFT code (144 atoms): 17 s on one H200.", "HISS in our DFT code: both charges' relaxations, the points of both curves, and the searches for lower electronic states (145 atoms): 487 s on one H100.", "HISS relaxation of the perfect supercell, and band edges in the primitive cell, in our DFT code (144 atoms): 49 s on one H200.", "r²SCAN in our DFT code: both charges' relaxations, the points of both curves, and the searches for lower electronic states (145 atoms): 1,547 s on 32 vCPUs (AMD EPYC).", "r²SCAN relaxation of the perfect supercell, and band edges in the primitive cell, in our DFT code (144 atoms): 20 s on 32 vCPUs (AMD EPYC)."]}